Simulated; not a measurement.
{"formula": "HfGa2", "space_group": "I4_1/amd", "property": "phonon-limited electrical resistivity", "method": {"name": "Harmonic phonons and their coupling to the electrons by linear response in r²SCAN, without spin–orbit coupling, and then the Boltzmann equation, whose result our own script scales to the converged plasma energy", "program": "dft", "known_error": "In our tests it gave 0.35 to 1.6 times the measured resistivities of 37 compounds, and typically 0.85 times."}, "notes": ["The mesh of phonons stands for a supercell 12 Å wide. The electrons' smearing of 0.4 eV, with which the phonons were calculated, can hide a weak charge-density wave. For the sums over the Fermi surface, the phonons and their coupling were interpolated onto a much denser mesh.", "The resistivity that is given without an axis is the inverse of the conductivity's mean over directions, the mean free path is a mean too, and the plasma energy a root mean square.", "In our tests on 20 superconductors, λ in r²SCAN was typically 1.5 times the value inferred from experiment."], "caution": "Some of these results are doubtful; see the notes after them.", "values": {"resistivity_300K_microohm_cm": 23, "resistivity_by_axis_300K_microohm_cm": {"a": 20, "c": 33}, "resistivity_rise_300K_percent_per_K": 0.36, "resistivity_77K_microohm_cm": 4.1, "resistivity_of_8nm_wire_along_best_of_three_axes_300K_microohm_cm": 37, "current_weighted_mean_free_path_300K_nm": 8.2, "drude_lifetime_300K_fs": 12, "electronic_thermal_conductivity_by_wiedemann_franz_300K_W_per_m_K": 31, "plasma_energy_eV": 4.2, "plasma_energy_by_axis_eV": {"a": 4.5, "c": 3.5}, "root_mean_square_fermi_speed_1e6_m_per_s": 0.63, "states_of_both_spins_at_fermi_level_per_eV_per_atom": 0.3, "electron_phonon_coupling_lambda": 0.35, "transport_electron_phonon_coupling": 0.36, "phonon_energy_below_which_half_of_the_transport_coupling_lies_meV": 14, "phonon_energy_below_which_half_of_the_resistivity_at_77K_lies_meV": 13}, "structure": {"origin_choice": 2, "cell": {"a": 4.032, "c": 25.369}, "sites": [["Hf", "8e", 0, 0.25, 0.2997], ["Ga", "8e", 0, 0.25, 0.1242], ["Ga", "8e", 0, 0.25, 0.7865]], "relaxed_in": "r²SCAN", "starting_structure": "a measured one from the Crystallography Open Database"}, "ground_state": {"method": "r²SCAN", "program": "dft", "energy_above_hull_meV_per_atom": 0, "magnetic_order": "none"}, "notes_on_the_results": {"notes": ["In μΩ cm, the resistivity is 1207 times the transport coupling, λ_tr, over the square of the plasma energy in eV, times 0.97 for how fully 300 K excites the phonons, and times 0.99 for the rest: the current favours the states that scatter least, and the bands change within kT of the Fermi level. The rise with temperature and the value at 77 K are by Ziman's formula, which at 77 K lay 10 to 80% above the full Boltzmann equation in our tests.", "The wire is a square one along a, the best of three directions at right angles, whose walls scatter every electron diffusely. Wires in other directions may differ: in our two tests on cubic metals, they gave up to 7% more in NiAl, and about twice as much in ReO₃.", "The mean free path isn't scaled to the converged plasma energy, and its convergence with the mesh for the Fermi surface wasn't checked. With an eighth of the points on the mesh for the Fermi surface, the resistivity comes out within 1%, and the wire's differs by under 1%. The full mesh's density of states is within 3% of the converged one. The phonons' own mesh wasn't refined. The phonons were calculated directly at none of the wavevectors that would double the primitive cell, so an instability there could be missed."]}, "run_times": {"this_property": ["r²SCAN single point, 2 runs (12 atoms): 15 s (49 k-points) and 30 s (576 k-points) on 4 vCPUs (Intel Xeon).", "r²SCAN relaxation (12 atoms, 243 k-points, 3 steps): 5 s on 16 vCPUs (AMD EPYC).", "r²SCAN DFPT electron–phonon coupling with its ground state, Boltzmann resistivity and Eliashberg equations (12 atoms, 243 k-points, 9-point q-mesh, 4,608-point fine k- and q-mesh): 73 min on 60 vCPUs (Intel Xeon).", "Together these used 73 vCPU-hours."]}}